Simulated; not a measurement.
{"formula": "SbN2F5", "space_group": "Immm", "property": "point defect", "of": {"defect": "F vacancy", "site": ["F", "8l", 0, 0.1759, 0.1521]}, "method": {"name": "r²SCAN+rVV10 supercell at one k-point, searched from several starting structures in PBEsol, corrected for its size, and set against HSE06's band edges", "program": "VASP 6.6.1, with our DFT code for the band edges and the permittivity, and pydefect 0.10.1 for the correction", "known_error": "Seven anion vacancies' levels were 0.6 eV from measured ones on average; formation energies were 0.5 eV off for Schottky and Frenkel pairs, nearly all in halides, and a like calculation of neutral oxygen vacancies was 0.8 eV off."}, "notes": ["Only the nearest neighbours are listed, so longer bonds may be left out.", "The remaining notes are on the crystal's structure and ground state.", "The gap of a halide in r²SCAN+rVV10 is typically 25 to 35% too narrow, by our tests."], "caution": "Some of these results are doubtful; see the notes after them.", "structure": {"cell": {"a": 4.052, "b": 7.412, "c": 8.667}, "sites": [["Sb", "2a", 0, 0, 0], ["N", "4h", 0, 0.0738, 0.5], ["F", "2b", 0, 0.5, 0.5], ["F", "8l", 0, 0.1759, 0.1521]], "relaxed_in": "r²SCAN+rVV10", "starting_structure": "a calculated one from the Alexandria database"}, "values": {"stable_charges": null, "transition_levels": null, "formation_energy_with_fermi_level_at_valence_band_top_eV": null, "formation_energy_with_fermi_level_in_mid_gap_eV": null}, "ground_state": {"method": "r²SCAN+rVV10", "program": "our DFT code", "energy_above_hull_meV_per_atom": 21, "magnetic_order": "none"}, "notes_on_the_results": {"notes": ["Charges from +3 to −1 were calculated, in a supercell of 64 atoms whose images lie 11.0 Å apart. There, at one mean-value k-point, away from Γ, VASP relaxed nine defect structures with PBEsol, and then, with r²SCAN+rVV10, the best at each charge that the defect held. A relaxation stops, often at its first step in the second functional, once it is predicted to gain under 4 meV more in the first or 8 meV in the second, and that gain is counted. One that runs out of steps may have up to 50 meV left. The size correction (after Kumagai and Oba) uses a static permittivity of 2.4 to 6.8 by axis. Of two sites it is on the one that is lowest at a charge of +1, by 0.57 eV in PBEsol. Its other charges were started only there, and on another site its levels may differ.", "The band edges are HSE06's, by our DFT code, 6.5 eV apart. Aligned by the mean electrostatic potential, HSE06's valence-band top lies 1.03 eV below r²SCAN+rVV10's, and its conduction-band bottom 0.51 eV above r²SCAN+rVV10's, whose gap is 4.97 eV with the supercell's settings. These values leave out spin–orbit coupling, which hardly changes the ground state's gap. Unless it is said below, a deep level stays put while those edges move, so its depth changes by that edge's shift.", "The defect's levels aren't settled, since at a charge of −1 the whole cell rearranged. Started from the same rearrangement, the perfect supercell gains nothing that matters in PBEsol, so the rearrangement is the defect's own, and reaches too far for this cell.", "The study goes on without counting those runs of the defect, so none of the numbers below is settled. That leaves no calculated state at a charge of −1, though one there may be stable. It may lie far lower, so any formation energy below may be far too high, and any charge beyond those that were calculated is a guess. As the Fermi level rises through the gap, the defect's charge goes from +1 to 0. (+1/0) lies 3.38 eV above the valence-band top and 3.13 eV below the conduction-band bottom. A missing state could only deepen the donor level.", "At a charge of +1, its nearest Sb (at first 1.85 Å away) moves about 0.25 Å outwards. At a charge of 0, with one unpaired electron and 86% of the atoms' spin on one Sb and two F, one F atom nearby moves 1.8 Å, to lie between two empty sites, and then has 1 Sb at 1.93 Å.", "Formation energy, not settled: 1.35 eV with the Fermi level in mid-gap (−1.90 eV at the valence-band top and 1.48 eV at the conduction-band bottom), with a chemical potential, counted from the element at 0 K, of −2.10 eV for F, in equilibrium with solid SbF₅ (structure by analogy) and solid Sb₇F₂₉ from the Materials Project. By these energies the crystal can't form from F₂ and N₂ at 1000 K and 1 bar (−1.09 eV for F and −1.03 eV for N), so, of the growths that its competing phases allow, the one that needs the least of those gases is taken, whether or not it is the best. Under the conditions that favour it least, it costs 1.01 eV more. Where the energy is below zero, the defect would form until it had moved the Fermi level. These energies put the crystal 9 meV per atom above its competing phases of other formulas, which is within the functional's error, so it is taken as level with them, which narrows the chemical potentials' range or fixes them.", "At a charge of 0 the defect can capture a hole from the valence-band top, which frees 3.38 eV. Its luminescence isn't settled, since its levels aren't, so these numbers are only for information. The atoms then move, by 7.3 amu^½ Å in mass-weighted distance, and give 1.86 eV to phonons, so the emission peaks at 1.52 eV. Of that relaxation, 0.29 eV is the correction for the cell's size, mostly for the ions' polarisation beyond it. The motion and its forces are only those within the cell. By the forces that set off that motion, the phonons' mean energy is 41 meV, and so the Huang–Rhys factor is 45. That makes the band 0.65 eV wide at half its height in the cold, and 0.80 eV at 300 K. The two states' parabolas cross 0.31 eV up, which is the classical barrier to capture without light. Any error in HSE06's gap passes into these energies.", "At a charge of −1 at least one starting structure didn't settle, or rearranged the whole cell, and is left out.", "These further numbers aren't settled. A state at a charge of −1 isn't counted, since the whole cell rearranged. If it is counted, then by r²SCAN+rVV10's own states, at +1, 0 and −1, (0/−1) lies 3.09 eV below the conduction-band bottom.", "The remaining notes are on the crystal's structure and ground state.", "The crystal's relaxation began in space group C2/m with 8 atoms in the primitive cell, and ended within 0.03 Å of the higher symmetry of space group Immm.", "Learned potentials relaxed some other structures of this formula and put them higher, and DFT didn't calculate them, so one may still be lower."]}, "run_times": {"this_property": ["Our DFT code, r²SCAN single point, 2 runs (8 atoms): 7 s (81 k-points) and 12 s (375 k-points) on 4 vCPUs (AMD EPYC).", "Our DFT code, r²SCAN single point with band energies, 2 runs (8 atoms, 81 k-points): 8 s (bands at 26 k-points) and 13 s (bands at 102 k-points) on 4 vCPUs (AMD EPYC).", "Our DFT code, HSE06 single point with band energies (8 atoms, 45 k-points, bands at 1 k-point): 15 s on 16 vCPUs (Intel Xeon).", "Our DFT code, r²SCAN single point with band energies (8 atoms, 144 k-points, bands at 4 k-points): 8 s on 4 vCPUs (Intel Xeon).", "Our DFT code, r²SCAN DFPT Γ-point phonons, permittivity and Born charges with their ground state (8 atoms, 81 k-points, further k-points of its own for the field's response): 8 s on 16 vCPUs (AMD EPYC).", "pydefect, finite-size charge corrections, 12 runs: 1 to 5 s each on 4 vCPUs, summing to 28 s.", "Its runs, timed or not, include those on the perfect crystal, and any on an element, but not those behind its hull of competing phases."]}}